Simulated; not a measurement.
{"formula": "MgHgSe2", "space_group": "P-4m2", "property": "point defect", "of": {"defect": "Hg on Mg's site"}, "method": {"name": "HSE06 supercell at one k-point, with the atoms held where r²SCAN+rVV10 left them after a search in PBEsol, and corrected for its size", "program": "VASP 6.6.1, with our DFT code for the band gap and the permittivities, and pydefect 0.10.1 for the correction"}, "notes": ["Charges from +2 to −2 were calculated, in a supercell of 48 atoms whose images lie 11.3 Å apart. There, at one mean-value k-point, away from Γ, VASP relaxed 16 defect structures with PBEsol, and then, with r²SCAN+rVV10, the best at each charge that the defect held. A relaxation stops, often at its first step in the second functional, once it is predicted to gain under 4 meV more in the first or 8 meV in the second, and that gain is counted. One that runs out of steps may have up to 50 meV left. The size correction (after Kumagai and Oba) uses a static permittivity of 10.6 to 14.7 by axis.", "An electron that might trap itself beside it wasn't sought. This Hg has no valence electron left to give once the defect's charge is 0, so at +2 the further holes are on the host's atoms. Only the nearest neighbours are listed, so longer bonds may be left out.", "The remaining notes are on the crystal's structure and ground state.", "Without spin–orbit coupling, a narrow gap in r²SCAN+rVV10 of a compound of Sb, Te, Hg or Tl can be too wide as well as too narrow."], "caution": "Some of these results are doubtful; see the notes after them.", "structure": {"cell": {"a": 4.298, "c": 5.941}, "sites": [["Mg", "1a", 0, 0, 0], ["Hg", "1c", 0.5, 0.5, 0.5], ["Se", "2g", 0, 0.5, 0.2355]], "relaxed_in": "r²SCAN+rVV10", "starting_structure": "a guess, made by putting other elements into a structure that a learned potential had relaxed, and scaling its cell"}, "values": {"host_band_gap_eV": 1.51, "stable_charges": [2, 0], "further_charges_may_be_stable": true, "transition_levels": [{"charges": "+2/0", "above_valence_band_eV": 0.06, "below_conduction_band_eV": 1.45}]}, "ground_state": {"method": "r²SCAN+rVV10", "program": "our DFT code", "energy_above_hull_meV_per_atom": 37, "magnetic_order": "none"}, "notes_on_the_results": {"notes": ["VASP then ran HSE06 on two of the defect's structures and on the perfect cell, with the atoms held. Those are the states that were stable in r²SCAN or might become so, and the hybrid hasn't tested any other charge. The valence-band top is the perfect cell's highest level, moved by r²SCAN's step from its k-point to the true top, and the gap of 1.5 eV is HSE06's by our DFT code. These values leave out spin–orbit coupling, which narrows the ground state's gap by 0.10 eV.", "As the Fermi level rises through the gap, the defect's charge goes from +2 to 0. (+2/0) lies 0.06 eV above the valence-band top and 1.45 eV below the conduction-band bottom. It takes more than one electron at once, and there the charge +1 lies at most 0.06 eV higher (which is what a free hole adds to the charge of 0), so the size of any negative U isn't known. No negative state was found to be stable in the gap.", "Counting from the valence-band top, the study from r²SCAN+rVV10's energies, in the same gap, has no level in the gap.", "At a charge of 0, it has 4 Se at 2.67 Å, where Mg had 4 Se at 2.56 Å. At a charge of +2, it has 4 Se at 2.50 to 3.01 Å, where Mg had 4 Se at 2.56 Å, and lies 1.1 Å off the site, and 2 Se atoms have moved 0.8 to 0.9 Å towards the defect's site, and two Se have formed a bond of 2.42 Å.", "That near the valence-band top, and at so high a charge, (+2/0) may not lie in the gap at all, given the error of the correction for the cell's size.", "Another form of this crystal is 2 meV per atom lower, so this one may be unstable to a distortion that this supercell can't hold."], "on_the_method": {"known_error": "This sort of defect wasn't checked systematically, but donors' levels deeper than 0.1 eV were 0.3 eV from measured ones on average, and anion vacancies' 0.5 eV."}}, "run_times": {"this_property": ["Our DFT code, r²SCAN single point, 2 runs (4 atoms): 6 s (96 k-points) and 11 s (360 k-points) on 4 vCPUs (AMD EPYC).", "Our DFT code, r²SCAN single point with band energies, 2 runs (4 atoms, 96 k-points): 6 s (bands at 3 k-points) and 12 s (bands at 78 k-points) on 4 vCPUs (AMD EPYC).", "Our DFT code, HSE06 single point with band energies (4 atoms, 245 k-points, bands at 3 k-points): 43 s on 16 vCPUs (AMD EPYC).", "Our DFT code, r²SCAN single point with band energies (4 atoms, 245 k-points, bands at 4 k-points): 6 s on 4 vCPUs (AMD EPYC).", "Our DFT code, r²SCAN DFPT Γ-point phonons, permittivity and Born charges with their ground state (4 atoms, 192 k-points, 800-point k-mesh for the density and further k-points of its own for the field's response): 79 s on 4 vCPUs (AMD EPYC).", "Our DFT code, r²SCAN DFPT Γ-point phonons with their ground state (4 atoms, 768 k-points): 23 s on 16 vCPUs (AMD EPYC).", "pydefect, finite-size charge corrections, 14 runs: 2 to 3 s each on 4 vCPUs (AMD EPYC), summing to 32 s.", "Its runs, timed or not, include those on the perfect crystal, and the semilocal search for the defect's structures."]}}